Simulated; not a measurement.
{"formula": "Zn2TiF8", "space_group": "C2/m", "property": "electronic permittivity and Born charges", "method": {"name": "HSE06 perturbation theory, with the ions held, on the structure from r²SCAN", "program": "dft", "known_error": "In our tests of HSE06 on 19 crystals without moments, the electronic permittivity was typically 2% from the measured one, and at worst 35% too low."}, "notes": ["The indices and the reflectance, at normal incidence, hold well below the gap and above the vibrations, and the polarisability is by Clausius and Mossotti's relation. A single permittivity is a mean over directions, and the single index and the reflectance follow from the mean electronic permittivity. The principal indices are listed lowest first, and the birefringence is their spread.", "Tensors have x along a and y in the plane of a and b, and a Born tensor is that of the atom at its site's listed position, with a row for each direction of the field. An element's sites are numbered in the structure's order.", "The structure's stability wasn't tested in HSE06.", "The remaining notes are on the crystal's structure and ground state.", "The gap of a halide in r²SCAN is typically 25 to 35% too narrow, by our tests."], "structure": {"cell": {"a": 9.083, "b": 6.737, "c": 4.235, "beta": 92.5}, "sites": [["Zn", "4i", 0.3784, 0, 0.7343], ["Ti", "2a", 0, 0, 0], ["F", "4i", 0.164, 0, 0.7459], ["F", "4i", 0.4006, 0, 0.2475], ["F", "8j", 0.0971, 0.1995, 0.2355]], "relaxed_in": "r²SCAN", "starting_structure": "a calculated one from the Alexandria database"}, "values": {"electronic_permittivity": 2.46, "refractive_index": 1.57, "principal_refractive_indices": [1.54, 1.578, 1.591], "birefringence": 0.052, "reflectance_below_the_gap": 0.049, "electronic_polarisability_Å3_per_formula_unit": 10.1, "electronic_permittivity_tensor": [[2.48, 0, -0.03], [0, 2.53, 0], [-0.03, 0, 2.38]], "born_charges_e": [{"site": "Zn", "mean": 2.48, "tensor": [[2.5, 0, -0.03], [0, 2.59, 0], [-0.19, 0, 2.36]]}, {"site": "Ti", "mean": 4.7, "tensor": [[4.82, 0, -0.24], [0, 5.04, 0], [0.1, 0, 4.24]]}, {"site": "F1", "mean": -1.24, "tensor": [[-2.15, 0, 0.62], [0, -0.58, 0], [0.58, 0, -0.98]]}, {"site": "F2", "mean": -1.15, "tensor": [[-1.06, 0, 0.03], [0, -0.8, 0], [0.14, 0, -1.59]]}, {"site": "F3", "mean": -1.22, "tensor": [[-0.85, -0.48, -0.25], [-0.53, -1.86, -0.55], [-0.29, -0.53, -0.96]]}]}, "ground_state": {"method": "r²SCAN", "program": "dft", "energy_above_hull_meV_per_atom": 59, "magnetic_order": "none"}, "run_times": {"this_property": ["HSE06 single point (11 atoms, 24 k-points): 8 s on 16 vCPUs (Intel Xeon).", "HSE06 DFPT permittivity and Born charges with their ground state (11 atoms, 24 k-points, further k-points of its own for the field's response): 42 s on 16 vCPUs (Intel Xeon).", "Together these used 13 vCPU-minutes."]}}